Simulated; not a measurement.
{"formula": "YP5", "space_group": "P2_1/m", "property": "point defect", "of": {"defect": "P vacancy", "site": ["P", "4f", 0.2881, 0.5287, 0.4035]}, "method": {"name": "DD-RSH-CAM supercell at one k-point, with the atoms held where r²SCAN left them after a search in PBEsol, and corrected for its size", "program": "VASP 6.6.1, with our DFT code for the band gap and the permittivities, and pydefect 0.10.1 for the correction", "known_error": "This sort of defect wasn't checked systematically, but donors' levels deeper than 0.1 eV were 0.4 eV from measured ones on average, and anion vacancies' 0.2 eV."}, "notes": ["VASP then ran DD-RSH-CAM on four of the defect's structures and on the perfect cell, with the atoms held. Those are the states that were stable in r²SCAN or might become so, and the hybrid hasn't tested any other charge. The valence-band top is the perfect cell's highest level, moved by r²SCAN's step from its k-point to the true top, and the gap of 0.6 eV is DD-RSH-CAM's by our DFT code. DD-RSH-CAM's share of exact exchange falls from 100% at short range to 9% at long range, which is the inverse of the crystal's electronic permittivity, and is half way between at 0.4 Å.", "A shallow level's depth isn't the hybrid's own, since the model takes its mass and permittivity from the study in r²SCAN."], "caution": "The crystal's structure or ground state is in some doubt; see the notes after the results.", "values": {"host_band_gap_eV": 0.64, "stable_charges": [1, 0], "transition_levels": [{"charges": "+1/0", "above_valence_band_eV": 0.6, "below_conduction_band_eV": 0.04, "kind": "shallow donor"}]}, "structure": {"cell": {"a": 4.97, "b": 9.419, "c": 5.367, "beta": 102.24}, "sites": [["Y", "2e", 0.003, 0.25, 0.3475], ["P", "2e", 0.2809, 0.25, 0.8936], ["P", "4f", 0.2881, 0.5287, 0.4035], ["P", "4f", 0.3847, 0.5919, 0.0456]], "relaxed_in": "r²SCAN", "starting_structure": "a calculated one from the Materials Project"}, "ground_state": {"method": "r²SCAN", "program": "our DFT code", "energy_above_hull_meV_per_atom": 0, "magnetic_order": "none"}, "notes_on_the_results": {"notes": ["Charges from +3 to −1 were calculated, in a supercell of 48 atoms whose images lie 10.2 Å apart. There, at one mean-value k-point, away from Γ, VASP relaxed 16 defect structures with PBEsol, and then, with r²SCAN, the best at each charge that the defect held. A relaxation stops, often at its first step in the second functional, once it is predicted to gain under 4 meV more in the first or 8 meV in the second, and that gain is counted. One that runs out of steps may have up to 50 meV left. The size correction (after Kumagai and Oba) uses a static permittivity of 12.4 to 14.7 by axis. Of three sites it is on the one that is lowest at a charge of +1, by 0.57 and 0.75 eV in PBEsol. Its other charges were started only there, and on another site its levels may differ.", "As the Fermi level rises through the gap, the defect's charge goes from +1 to 0. (+1/0) is shallow: no deeper state of its electron was found, and a hydrogen-like model with a calculated band mass of 0.49 free-electron masses binds it by roughly 0.038 eV. No negative state was found to be stable in the gap (though the crossing (+1/−1) lies only 0.23 eV inside the conduction band).", "Counting from the valence-band top, the study from r²SCAN's energies, in HSE06's gap of 0.7 eV, has (+1/0) shallow, about 0.038 eV from the conduction-band bottom by a hydrogen-like model.", "At a charge of +1, its 2 nearest P (at first 2.16 to 2.21 Å away) move by up to 0.5 Å inwards.", "The remaining notes are on the crystal's structure and ground state.", "In r²SCAN, a gap as narrow as this crystal's is often half the real one, or less."]}, "run_times": {"this_property": ["Our DFT code, r²SCAN DFPT permittivity and Born charges with their ground state (12 atoms, 108 k-points, further k-points of its own for the field's response): 63 s on 16 vCPUs (AMD EPYC).", "Our DFT code, RPA@r²SCAN dielectric matrix at one q-point with its ground state (12 atoms, 3 k-points, 1,024 empty bands, 150 eV screening cutoff): 19 s on 16 vCPUs (AMD EPYC).", "Our DFT code, DD-RSH-CAM single point (12 atoms, 72 k-points): 1.9 min on 16 vCPUs (AMD EPYC).", "Our DFT code, DD-RSH-CAM's screened stand-in single point with band energies (12 atoms, 72 k-points, bands at 2 k-points): 2.0 min on 16 vCPUs (AMD EPYC).", "Our DFT code, r²SCAN single point (12 atoms, 40 k-points): 6 s on 4 vCPUs (AMD EPYC).", "Our DFT code, HSE06 single point with band energies (12 atoms, 72 k-points, bands at 2 k-points): 1.7 min on 16 vCPUs (AMD EPYC).", "Our DFT code, r²SCAN single point with band energies (12 atoms, 90 k-points, bands at 4 k-points): 12 s on 4 vCPUs (AMD EPYC).", "Our DFT code, r²SCAN DFPT Γ-point phonons, permittivity and Born charges with their ground state (12 atoms, 108 k-points, further k-points of its own for the field's response): 1.8 min on 16 vCPUs (AMD EPYC).", "pydefect, finite-size charge corrections, 17 runs: 2 to 3 s each on 4 vCPUs, summing to 37 s.", "Its runs, timed or not, include those on the perfect crystal, and the semilocal search for the defect's structures."]}}